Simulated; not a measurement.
{"material": "amorphous Zr₅₆Hf₄₄ oxide", "family": "amorphous high-κ oxides", "design": {"base": "Zr", "second": "Hf", "second_percent": 44, "third": null, "third_percent": 0, "fourth": null, "fourth_percent": 0, "nitrogen": 0}, "nominal_atomic_percent": {"Hf": 14.67, "O": 66.67, "Zr": 18.67}, "method": "One cell of this glass, which learned potentials quenched from the melt and DFT then relaxed. One cell's values scatter about the glass's. Springs kept the hot anions from pairing. So fast a quench leaves more disorder than a real glass has, and the composition may really crystallise or unmix. VASP then calculated the cells in r²SCAN+rVV10 at one k-point, without spin. A cell counts as relaxed if no force is over 0.15 eV/Å. A learned potential proposes how the ions follow a strain or a field, and directions in which it slides are pinned. That can leave one cell's modulus a fifth too high. The moduli are Voigt's averages, an upper bound. Neighbours are counted within 1.32 times the cation's usual distance to its three nearest anions, and their means are over the cations. The mean bond length averages each kind of bond's median. The formation energy is from the elements' crystals and molecules, whose runs had their own cutoff and k-meshes, with no correction. The electrons' responses are plain r²SCAN's. The spectrum is of independent electrons on a finer mesh, with the empty bands raised by HSE06's shift. Tauc's line is fitted where α is 30,000 to 200,000 per cm, and no gap is given where it ends well below the cells' lowest transitions. The index is at 633 nm, from ε∞ in a finite field, with that spectrum's dispersion.", "check_against_measurements": {"summary": "Against measurements on dense films and bulk glasses of oxides and oxynitrides, this method's mean error, and its root-mean-square error in a change, were: density 1% low and 5% (45 cases); Young's modulus 18% low and 21% (29 cases); index 1% high and 3% (34 cases); dielectric constant κ 3% low and 37% (76 cases); Tauc gap 13% low and 23% (31 cases, and 1 with no value). Over amorphous materials of all sorts, they were 1% high and 2% for 50 bond lengths, and 1% high and 13% for 53 coordination numbers. No formation energy or thermal conductivity was compared.", "properties": {"density": {"bar": "met", "least_change_taken_as_resolved": "12%"}, "Young's modulus": {"bar": "missed, with an error in a change of 21% (23% among films), against a bar of 11% and 64% for predicting no change", "least_change_taken_as_resolved": "26%"}, "refractive index": {"bar": "missed, with an error in a change of 4.1% among films, against a bar of 3.5% and 19% for predicting no change", "least_change_taken_as_resolved": "7%"}, "dielectric constant κ": {"bar": "missed, with an error in a change of 37% (45% among films), against a bar of 15% and 90% for predicting no change", "least_change_taken_as_resolved": "57%"}, "Tauc gap": {"bar": "missed, with an error in a change of 23%, against a bar of 9% and 39% for predicting no change", "least_change_taken_as_resolved": "26%"}, "mean bond length": {"bar": "missed, with an error in a change of 2.7% among films, against a bar of 2% and 22% for predicting no change", "least_change_taken_as_resolved": "4%"}, "mean coordination number": {"bar": "missed, with an error in a change of 13% (15% among films), against a bar of 10% and 69% for predicting no change", "least_change_taken_as_resolved": "17%"}}}, "known_limit": "In the comparison with measurements, five of nine films with much La or Zr had a calculated κ of 1.6 to 1.8 times the measured one, though two of LaLuO₃ had a third too little. So a rise in κ that comes from adding either may not be real.", "atoms_in_the_cell": {"Hf": 15, "O": 68, "Zr": 19}, "density_g_per_cm3": 7.427, "youngs_modulus_gpa": 170.316, "mean_coordination": 6.618, "mean_bond_length_angstrom": 2.131, "formation_energy_ev_per_atom": -3.703, "static_dielectric_constant": 22.181, "refractive_index": 2.182, "tauc_gap_ev": 5.117, "bulk_modulus_gpa": 160.663, "shear_modulus_gpa": 64.352, "electronic_dielectric_constant": 4.605, "hse06_gap_between_levels_at_gamma_ev": 4.704, "failures": [], "structure_from_the_learned_potential": {"cubic_cell_side_angstrom": 10.726, "positions_angstrom": {"Hf": [[7.593, 2.753, 0.93], [8.558, 10.474, 2.203], [3.263, 7.432, 8.035], [1.168, 5.321, 8.782], [2.415, 10.631, 0.599], [5.525, 1.556, 9.155], [0.617, 10.684, 4.148], [10.216, 1.915, 9.869], [9.163, 7.056, 7.319], [0.734, 9.607, 8.086], [6.486, 8.509, 4.018], [9.448, 7.476, 4.019], [5.229, 8.741, 0.472], [5.294, 0.941, 2.455], [6.225, 6.293, 6.425]], "O": [[3.533, 1.035, 9.885], [6.545, 9.817, 2.268], [6.556, 9.529, 5.768], [4.285, 3.373, 9.082], [6.444, 2.764, 7.487], [7.775, 7.29, 2.723], [9.398, 6.252, 0.49], [7.629, 1.287, 5.326], [7.3, 3.644, 4.508], [5.222, 6.616, 0.839], [4.761, 0.603, 4.548], [1.018, 3.916, 10.354], [3.891, 4.955, 3.117], [8.757, 0.887, 0.399], [5.916, 6.565, 4.433], [4.986, 0.312, 7.52], [1.758, 3.53, 7.895], [1.455, 4.163, 2.548], [9.873, 2.698, 7.987], [4.313, 10.351, 1.258], [9.477, 8.263, 9.136], [1.854, 1.569, 4.641], [3.023, 6.054, 9.659], [1.107, 6.302, 0.738], [10.464, 6.533, 5.637], [7.208, 7.581, 7.849], [10.065, 0.117, 9.008], [10.355, 3.624, 5.075], [0.252, 8.712, 3.702], [5.676, 2.016, 0.679], [1.064, 7.456, 8.629], [5.183, 4.474, 5.674], [9.931, 5.477, 8.427], [2.128, 6.69, 3.461], [7.862, 5.24, 6.991], [1.477, 0.708, 7.224], [1.137, 1.442, 0.145], [10.11, 0.947, 5.544], [8.526, 9.504, 4.032], [3.785, 4.361, 0.671], [2.285, 9.713, 5.001], [5.037, 2.79, 3.529], [7.366, 1.488, 2.599], [9.528, 9.189, 0.931], [2.34, 5.861, 7.057], [7.377, 2.321, 9.621], [7.759, 10.27, 7.912], [3.862, 2.281, 6.358], [9.21, 3.608, 10.541], [3.156, 1.862, 1.801], [10.058, 9.035, 6.693], [4.778, 7.863, 6.686], [6.856, 4.562, 1.742], [8.046, 7.394, 5.491], [7.001, 5.136, 9.829], [10.184, 5.825, 3.09], [9.967, 0.905, 2.989], [1.312, 9.429, 10.172], [2.685, 9.3, 7.553], [9.237, 3.351, 2.288], [1.745, 10.312, 2.434], [2.214, 3.981, 5.288], [4.579, 8.624, 3.575], [6.194, 10.343, 9.852], [4.621, 8.315, 9.338], [4.873, 5.677, 7.922], [3.152, 8.113, 1.291], [7.182, 8.238, 0.04]], "Zr": [[0.031, 7.865, 10.681], [5.887, 2.32, 5.571], [8.464, 10.31, 6.04], [7.474, 6.418, 0.872], [8.169, 3.896, 8.453], [4.959, 5.211, 9.916], [0.891, 5.356, 4.507], [8.321, 9.877, 9.837], [3.344, 0.264, 6.19], [8.94, 2.488, 4.14], [5.914, 9.208, 7.81], [3.626, 4.18, 7.013], [2.94, 3.05, 3.471], [2.659, 8.618, 3.326], [2.988, 6.06, 1.566], [5.846, 4.764, 3.517], [0.764, 2.46, 6.397], [2.814, 2.788, 10.615], [10.488, 4.649, 1.31]]}}, "structure_relaxed_by_dft": {"cubic_cell_side_angstrom": 10.713, "positions_angstrom": {"Hf": [[7.586, 2.754, 0.928], [8.556, 10.463, 2.192], [3.259, 7.434, 8.041], [1.178, 5.311, 8.802], [2.416, 10.583, 0.607], [5.53, 1.558, 9.15], [0.616, 10.674, 4.163], [10.218, 1.922, 9.863], [9.154, 7.044, 7.308], [0.731, 9.601, 8.078], [6.468, 8.501, 3.999], [9.433, 7.469, 4.019], [5.239, 8.746, 0.485], [5.293, 0.945, 2.455], [6.214, 6.293, 6.424]], "O": [[3.543, 1.008, 9.878], [6.545, 9.806, 2.242], [6.534, 9.505, 5.757], [4.293, 3.359, 9.075], [6.427, 2.791, 7.485], [7.755, 7.273, 2.722], [9.387, 6.24, 0.486], [7.603, 1.272, 5.313], [7.289, 3.645, 4.504], [5.199, 6.621, 0.845], [4.751, 0.578, 4.52], [1.005, 3.877, 10.348], [3.88, 4.938, 3.1], [8.755, 0.893, 0.407], [5.904, 6.564, 4.44], [5.001, 0.334, 7.499], [1.767, 3.516, 7.913], [1.429, 4.132, 2.576], [9.875, 2.706, 7.975], [4.321, 10.35, 1.257], [9.486, 8.27, 9.101], [1.861, 1.55, 4.648], [3.028, 6.052, 9.665], [1.114, 6.266, 0.702], [10.449, 6.53, 5.634], [7.201, 7.584, 7.85], [10.049, 0.137, 8.981], [10.347, 3.624, 5.066], [0.257, 8.7, 3.678], [5.672, 2.023, 0.667], [1.075, 7.445, 8.623], [5.179, 4.484, 5.668], [9.929, 5.479, 8.436], [2.118, 6.675, 3.431], [7.866, 5.253, 6.988], [1.456, 0.699, 7.204], [1.149, 1.408, 0.131], [10.082, 0.96, 5.541], [8.511, 9.484, 4.019], [3.759, 4.355, 0.667], [2.281, 9.683, 5.003], [5.034, 2.788, 3.539], [7.36, 1.486, 2.6], [9.517, 9.175, 0.925], [2.338, 5.847, 7.073], [7.396, 2.297, 9.6], [7.748, 10.265, 7.894], [3.854, 2.275, 6.345], [9.2, 3.606, 10.53], [3.163, 1.857, 1.807], [10.055, 9.027, 6.664], [4.763, 7.852, 6.681], [6.832, 4.555, 1.732], [8.024, 7.398, 5.488], [6.998, 5.127, 9.823], [10.168, 5.83, 3.082], [9.956, 0.901, 2.995], [1.287, 9.424, 10.144], [2.689, 9.304, 7.549], [9.216, 3.345, 2.29], [1.744, 10.327, 2.449], [2.217, 3.978, 5.295], [4.572, 8.575, 3.495], [6.198, 10.331, 9.846], [4.609, 8.322, 9.338], [4.867, 5.68, 7.927], [3.09, 8.153, 1.25], [7.178, 8.219, 0.023]], "Zr": [[0.034, 7.848, 10.66], [5.879, 2.316, 5.576], [8.448, 10.286, 6.021], [7.469, 6.411, 0.866], [8.171, 3.902, 8.453], [4.951, 5.192, 9.911], [0.889, 5.344, 4.503], [8.318, 9.88, 9.817], [3.339, 0.257, 6.18], [8.919, 2.477, 4.141], [5.902, 9.201, 7.804], [3.625, 4.172, 7.005], [2.934, 3.034, 3.479], [2.633, 8.608, 3.319], [2.996, 6.074, 1.544], [5.833, 4.766, 3.515], [0.751, 2.467, 6.411], [2.818, 2.753, 10.606], [10.476, 4.636, 1.315]]}}, "run_times": ["melt and quench on the learned potential PET-MAD-S 1.6, 6 runs (102 atoms): 4,083 to 8,525 s each on 4 vCPUs (AMD EPYC, Intel Xeon).", "r²SCAN+rVV10 relaxation in VASP, 6 runs (102 atoms): 311 to 1,304 s each on 16 vCPUs (AMD EPYC, Intel Xeon).", "r²SCAN response to a field in VASP, 4 runs (102 atoms): 1,304 to 2,703 s each on 16 vCPUs (AMD EPYC, Intel Xeon).", "r²SCAN+rVV10 force constants in VASP, 4 runs (102 atoms): 494 to 635 s each on 16 vCPUs (AMD EPYC, Intel Xeon).", "r²SCAN+rVV10 elastic constants in VASP, 5 runs (102 atoms): 901 to 1,214 s each on 16 vCPUs (AMD EPYC, Intel Xeon).", "HSE06 levels in VASP, 4 runs (102 atoms): 177 to 217 s each on 16 vCPUs (AMD EPYC, Intel Xeon).", "r²SCAN optical spectrum in VASP, 4 runs (102 atoms): 683 to 1,118 s each on 16 vCPUs (AMD EPYC, Intel Xeon).", "r²SCAN+rVV10 elastic constants in VASP, with no result: 856 s on 16 vCPUs (AMD EPYC)."]}